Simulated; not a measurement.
{"material": "amorphous Hf₂Si₂O₅N₂", "defect": "interstitial C", "method": "These results are calculated by density functional theory, in the hybrid HSE06 unless a key names another functional. The film is modelled by 6 periodic cells, with no surface, which were chosen from 12 for a low energy, a wide gap and few dangling bonds. First the learned potential PET-MAD-S 1.6 quenched them from the melt at about 70 K/ps, with springs to keep hot anions from pairing. r²SCAN then aged each by keeping whichever of over 100 local disturbances lowered it, and r²SCAN+rVV10 relaxed it to zero stress. Plain r²SCAN then relaxed its atoms once more. Each site is a random hollow of a cell. The film only relaxes about the defect, and isn't melted or annealed with it, so an impurity that was there during growth may be bonded otherwise. The search can move the defect by a bond or more, and to another place at each charge. Our plane-wave PAW DFT code relaxed each charge at fixed volume and spin, first in r²SCAN (500 eV) from distorted starts and from the neighbouring charges' structures, and then in HSE06 (450 eV) from the best of those, at Γ. Spin–orbit coupling and zero-point motion are left out. Charged cells have Kumagai and Oba's correction, and vertical levels that of Gake et al., both in our own code, with the film's dielectric constants from perturbation theory in r²SCAN, at Γ in one to three of its cells.", "known_error": "In our tests, mostly on vacancies, H and main-group guests in oxides and nitrides, a site's thermodynamic level in HSE06 moved by 0.05 eV in VASP at the same structures (root mean square), by 0.2 in a cell four times as large, and by 0.2 with 60% more starts, which moved a mean of six sites by 0.1. Most hardly moved, and a few by 1 eV or more. Those starts moved HSE06's vertical levels by 0.4 eV, and formation energies in both HSE06 and r²SCAN by 0.2, apart from two sites in Si₃N₄. Where we compared them, HSE06's gaps of such cells lay from about 1.5 eV under measured ones (SiO₂ and AlN) to about 1 over (Nb₂O₅), so whether a level near an edge is in a real film's gap isn't settled.", "check_against_measurements": "We found no measured level of an identified defect in an amorphous nitride. In HSE06, eleven vertical levels in amorphous oxides were 0.9 eV from measured absorption, photoemission and detrapping energies (root mean square), which misses our bar of 0.6, though an absorption also has the attraction that these leave out. The error in a change was 1.2 eV, against 2.1 for predicting none. HSE06's thermodynamic levels in two silicate glasses failed against redox potentials in melts: under 80% of pairs were in order, and changes were worse than predicting none. A melt compensates each charge and these cells don't, and the errors follow the defect's charge, by about 1 eV for each unit.", "warnings": [], "definitions": "A level is the Fermi level at which two relaxed charges are equal in energy, whatever barrier lies between them. A vertical level keeps the atoms of its first charge, and has no attraction between electron and hole. Each method's edges are its own highest filled and lowest empty levels of the same cell with nothing added. They can be tail states, and they and the film's own traps can lie on the miscoordinated atoms that a fast quench leaves. U is the level at which a charge gains an electron less that at which it loses one. It is given only at sites where every carrier is on or beside the defect, and the spin on the C changes in both steps with no bond between anions made or broken, so its mean needn't be the difference of the mean levels. A carrier counts as spread if under about half of it lies in a sphere of 15 atoms' volume. So small a cell can't hold a shallow, hydrogen-like state. A state with no unpaired electron is spin-restricted. Each method has its own state of each charge, which is the lowest that it found, except that one with a spread carrier has to be 0.7 eV lower to count, and one with a carrier trapped elsewhere 0.5 eV. Charges that weren't tried can be lower, as the film itself can trap further carriers. A bond is any contact within 0.45 Å of the covalent radii's sum that no third atom bridges at over 80°. Formation energies have the Fermi level at the method's own valence edge, and exchange atoms with graphite. They leave out what the glass itself gained, where undoing the defect shows a gain. If the C held all the change, its formal valence would be the charge.", "charges_tried": ["+3", "+2", "+1", "0", "−1", "−2", "−3"], "charges_left_out_as_too_large_for_the_cell": ["+4", "−4"], "sites": 6, "levels": [{"charges": "+3/+2", "above_valence_edge_in_hse06_ev": {"mean": 0.47, "standard_deviation": 0.35, "sites": 6}, "below_conduction_edge_in_hse06_ev": {"mean": 3.92, "standard_deviation": 0.32, "sites": 6}, "above_valence_edge_by_site_in_hse06_ev": [0.59, -0.11, 0.72, 0.85, 0.49, 0.26], "above_valence_edge_where_all_carriers_are_on_or_beside_the_defect_in_hse06_ev": {"mean": 0.55, "standard_deviation": 0.24, "sites": 4}, "above_valence_edge_in_r2scan_ev": {"mean": -0.2, "standard_deviation": 0.33, "sites": 6}, "notes_on_hse06": ["At 2 of the 6 sites a carrier lies mainly on the film's atoms beyond the defect's first neighbours at charge +3, in a trap that the film has anyway or that the defect made.", "At 1 of the 6 sites it lies below the valence edge, so charge +3 is at best metastable."]}, {"charges": "+2/+1", "above_valence_edge_in_hse06_ev": {"mean": 2.45, "standard_deviation": 0.57, "sites": 6}, "below_conduction_edge_in_hse06_ev": {"mean": 1.93, "standard_deviation": 0.52, "sites": 6}, "above_valence_edge_by_site_in_hse06_ev": [3.03, 2.37, 1.54, 3.08, 2.5, 2.2], "above_valence_edge_in_r2scan_ev": {"mean": 1.79, "standard_deviation": 0.54, "sites": 6}}, {"charges": "+1/0", "above_valence_edge_in_hse06_ev": {"mean": 2.09, "standard_deviation": 0.44, "sites": 6}, "below_conduction_edge_in_hse06_ev": {"mean": 2.29, "standard_deviation": 0.5, "sites": 6}, "above_valence_edge_by_site_in_hse06_ev": [1.54, 2.51, 1.83, 2.26, 2.62, 1.79], "above_valence_edge_in_r2scan_ev": {"mean": 1.5, "standard_deviation": 0.43, "sites": 6}, "notes_on_hse06": ["At 1 of the 6 sites neither charge is the lowest anywhere in the gap."]}, {"charges": "0/−1", "above_valence_edge_in_hse06_ev": {"mean": 2.79, "standard_deviation": 0.48, "sites": 6}, "below_conduction_edge_in_hse06_ev": {"mean": 1.59, "standard_deviation": 0.49, "sites": 6}, "above_valence_edge_by_site_in_hse06_ev": [2.84, 2.41, 2.24, 2.75, 2.86, 3.63], "above_valence_edge_in_r2scan_ev": {"mean": 2.04, "standard_deviation": 0.53, "sites": 6}, "notes_on_hse06": ["At 1 of the 6 sites neither charge is the lowest anywhere in the gap."]}, {"charges": "−1/−2", "above_valence_edge_in_hse06_ev": {"mean": 2.61, "standard_deviation": 0.59, "sites": 6}, "below_conduction_edge_in_hse06_ev": {"mean": 1.78, "standard_deviation": 0.63, "sites": 6}, "above_valence_edge_by_site_in_hse06_ev": [2.03, 2.04, 2.34, 2.7, 2.98, 3.55], "above_valence_edge_in_r2scan_ev": {"mean": 2.02, "standard_deviation": 0.57, "sites": 6}}, {"charges": "−2/−3", "above_valence_edge_in_hse06_ev": {"mean": 4.44, "standard_deviation": 0.5, "sites": 6}, "below_conduction_edge_in_hse06_ev": {"mean": -0.06, "standard_deviation": 0.37, "sites": 6}, "above_valence_edge_by_site_in_hse06_ev": [4.8, 4.33, 4.13, 4.58, 5.1, 3.7], "above_valence_edge_where_all_carriers_are_on_or_beside_the_defect_in_hse06_ev": {"mean": 4.55, "standard_deviation": 0.6, "sites": 4}, "above_valence_edge_in_r2scan_ev": {"mean": 3.62, "standard_deviation": 0.45, "sites": 6}, "notes_on_hse06": ["At 4 of the 6 sites it lies above the conduction edge, so charge −3 is at best metastable.", "At 2 of the 6 sites a carrier lies mainly on the film's atoms beyond the defect's first neighbours at charge −3, in a trap that the film has anyway or that the defect made."]}, {"charges": "+2/0", "above_valence_edge_in_hse06_ev": {"mean": 2.27, "standard_deviation": 0.37, "sites": 6}, "below_conduction_edge_in_hse06_ev": {"mean": 2.11, "standard_deviation": 0.38, "sites": 6}, "above_valence_edge_by_site_in_hse06_ev": [2.29, 2.44, 1.69, 2.67, 2.56, 1.99], "above_valence_edge_in_r2scan_ev": {"mean": 1.65, "standard_deviation": 0.36, "sites": 6}}, {"charges": "+1/−1", "above_valence_edge_in_hse06_ev": {"mean": 2.44, "standard_deviation": 0.28, "sites": 6}, "below_conduction_edge_in_hse06_ev": {"mean": 1.94, "standard_deviation": 0.34, "sites": 6}, "above_valence_edge_by_site_in_hse06_ev": [2.19, 2.46, 2.04, 2.51, 2.74, 2.71], "above_valence_edge_in_r2scan_ev": {"mean": 1.77, "standard_deviation": 0.29, "sites": 6}, "notes_on_hse06": ["At 4 of the 6 sites neither charge is the lowest anywhere in the gap."]}, {"charges": "0/−2", "above_valence_edge_in_hse06_ev": {"mean": 2.7, "standard_deviation": 0.51, "sites": 6}, "below_conduction_edge_in_hse06_ev": {"mean": 1.69, "standard_deviation": 0.54, "sites": 6}, "above_valence_edge_by_site_in_hse06_ev": [2.44, 2.23, 2.29, 2.73, 2.92, 3.59], "above_valence_edge_in_r2scan_ev": {"mean": 2.03, "standard_deviation": 0.53, "sites": 6}}, {"charges": "+2/−2", "above_valence_edge_in_hse06_ev": {"mean": 2.49, "standard_deviation": 0.31, "sites": 6}, "below_conduction_edge_in_hse06_ev": {"mean": 1.9, "standard_deviation": 0.34, "sites": 6}, "above_valence_edge_by_site_in_hse06_ev": [2.36, 2.33, 1.99, 2.7, 2.74, 2.79], "above_valence_edge_in_r2scan_ev": {"mean": 1.84, "standard_deviation": 0.31, "sites": 6}}], "vertical_levels": [{"from_charge": "+3", "to_charge": "+2", "above_valence_edge_in_hse06_ev": {"mean": 2.83, "standard_deviation": 0.56, "sites": 4}, "below_conduction_edge_in_hse06_ev": {"mean": 1.63, "standard_deviation": 0.72, "sites": 4}, "above_valence_edge_by_site_in_hse06_ev": [2.03, null, null, 3.32, 2.91, 3.06], "notes_on_hse06": ["At 2 of the 6 sites there is no value, as a carrier lay away from the defect, the orbital nearest the gap wasn't the defect's, the changed state wasn't found on it, or a calculation failed. The mean leaves such sites out."]}, {"from_charge": "+2", "to_charge": "+3", "above_valence_edge_in_hse06_ev": {"mean": -0.74, "sites": 1}, "below_conduction_edge_in_hse06_ev": {"mean": 5.38, "sites": 1}, "above_valence_edge_by_site_in_hse06_ev": [-0.74, null, null, null, null, null], "notes_on_hse06": ["At 1 of the 6 sites it lies within the valence band.", "At 5 of the 6 sites there is no value, as a carrier lay away from the defect, the orbital nearest the gap wasn't the defect's, the changed state wasn't found on it, or a calculation failed. The mean leaves such sites out."]}, {"from_charge": "+2", "to_charge": "+1", "above_valence_edge_in_hse06_ev": {"mean": 3.58, "standard_deviation": 0.35, "sites": 5}, "below_conduction_edge_in_hse06_ev": {"mean": 0.82, "standard_deviation": 0.26, "sites": 5}, "above_valence_edge_by_site_in_hse06_ev": [3.88, 3.41, 3.05, null, 3.81, 3.74], "notes_on_hse06": ["At 1 of the 6 sites there is no value, as a carrier lay away from the defect, the orbital nearest the gap wasn't the defect's, the changed state wasn't found on it, or a calculation failed. The mean leaves such sites out."]}, {"from_charge": "+1", "to_charge": "+2", "above_valence_edge_in_hse06_ev": {"mean": 0.8, "standard_deviation": 0.77, "sites": 6}, "below_conduction_edge_in_hse06_ev": {"mean": 3.58, "standard_deviation": 0.64, "sites": 6}, "above_valence_edge_by_site_in_hse06_ev": [2.12, 0.85, -0.04, 0.7, 1.04, 0.14], "notes_on_hse06": ["At 1 of the 6 sites it lies within the valence band."]}, {"from_charge": "+1", "to_charge": "0", "above_valence_edge_in_hse06_ev": {"mean": 3.64, "standard_deviation": 0.45, "sites": 6}, "below_conduction_edge_in_hse06_ev": {"mean": 0.74, "standard_deviation": 0.36, "sites": 6}, "above_valence_edge_by_site_in_hse06_ev": [4.38, 3.42, 3.29, 3.94, 3.63, 3.19]}, {"from_charge": "0", "to_charge": "+1", "above_valence_edge_in_hse06_ev": {"mean": 0.75, "standard_deviation": 0.7, "sites": 6}, "below_conduction_edge_in_hse06_ev": {"mean": 3.64, "standard_deviation": 0.78, "sites": 6}, "above_valence_edge_by_site_in_hse06_ev": [-0.31, 1.55, 0.46, 0.77, 1.5, 0.52], "notes_on_hse06": ["At 1 of the 6 sites it lies within the valence band."]}, {"from_charge": "0", "to_charge": "−1", "above_valence_edge_in_hse06_ev": {"mean": 3.98, "standard_deviation": 0.2, "sites": 3}, "below_conduction_edge_in_hse06_ev": {"mean": 0.54, "standard_deviation": 0.11, "sites": 3}, "above_valence_edge_by_site_in_hse06_ev": [4.19, null, 3.79, null, 3.96, null], "notes_on_hse06": ["At 3 of the 6 sites there is no value, as a carrier lay away from the defect, the orbital nearest the gap wasn't the defect's, the changed state wasn't found on it, or a calculation failed. The mean leaves such sites out."]}, {"from_charge": "−1", "to_charge": "0", "above_valence_edge_in_hse06_ev": {"mean": 1.19, "standard_deviation": 0.54, "sites": 6}, "below_conduction_edge_in_hse06_ev": {"mean": 3.19, "standard_deviation": 0.54, "sites": 6}, "above_valence_edge_by_site_in_hse06_ev": [0.82, 0.61, 1.05, 0.95, 1.77, 1.96]}, {"from_charge": "−1", "to_charge": "−2", "above_valence_edge_in_hse06_ev": {"mean": 3.91, "standard_deviation": 0.56, "sites": 6}, "below_conduction_edge_in_hse06_ev": {"mean": 0.47, "standard_deviation": 0.52, "sites": 6}, "above_valence_edge_by_site_in_hse06_ev": [3.86, 3.02, 3.57, 4.13, 4.3, 4.6], "notes_on_hse06": ["At 1 of the 6 sites it lies within the conduction band."]}, {"from_charge": "−2", "to_charge": "−1", "above_valence_edge_in_hse06_ev": {"mean": 1.41, "standard_deviation": 0.56, "sites": 6}, "below_conduction_edge_in_hse06_ev": {"mean": 2.97, "standard_deviation": 0.64, "sites": 6}, "above_valence_edge_by_site_in_hse06_ev": [0.85, 1.09, 1.18, 1.33, 1.57, 2.45]}, {"from_charge": "−3", "to_charge": "−2", "above_valence_edge_in_hse06_ev": {"mean": 1.49, "standard_deviation": 0.7, "sites": 3}, "below_conduction_edge_in_hse06_ev": {"mean": 3.04, "standard_deviation": 0.73, "sites": 3}, "above_valence_edge_by_site_in_hse06_ev": [0.79, null, null, 1.49, 2.18, null], "notes_on_hse06": ["At 3 of the 6 sites there is no value, as a carrier lay away from the defect, the orbital nearest the gap wasn't the defect's, the changed state wasn't found on it, or a calculation failed. The mean leaves such sites out."]}], "u_by_charge_in_hse06_ev": {"+2": {"mean": 2.16, "standard_deviation": 0.23, "sites": 4}, "+1": {"mean": -0.36, "standard_deviation": 0.69, "sites": 6}, "0": {"mean": 0.7, "standard_deviation": 0.73, "sites": 6}, "−1": {"mean": -0.18, "standard_deviation": 0.35, "sites": 6}, "−2": {"mean": 1.73, "standard_deviation": 1.12, "sites": 4}}, "states_in_hse06": [{"charge": "+3", "sites_by_where_its_carriers_lie": {"on or beside the defect": 4, "some trapped elsewhere in the film": 2}, "sites_where_it_is_the_lowest_of_the_charges_tried_somewhere_in_the_gap": 5, "sites_by_unpaired_electrons": {"1": 6}, "sites_by_element_with_most_spin": {"C": 4, "N": 2}, "the_guests_spin_and_bonds_are_of": "the 4 of these sites with no carrier elsewhere", "spin_on_the_added_C_where_the_state_has_unpaired_electrons": {"mean": 0.58, "standard_deviation": 0.12, "sites": 4}, "bonds_of_the_added_C": {"N": {"mean_number": 1.0, "mean_length_angstrom": 1.29}, "O": {"mean_number": 1.0, "mean_length_angstrom": 1.25}, "Hf": {"mean_number": 0.2, "mean_length_angstrom": 2.35}}, "formation_energy_in_r2scan_ev": {"mean": -0.12, "standard_deviation": 0.49, "sites": 6}}, {"charge": "+2", "sites_by_where_its_carriers_lie": {"on or beside the defect": 6}, "sites_where_it_is_the_lowest_of_the_charges_tried_somewhere_in_the_gap": 6, "sites_by_unpaired_electrons": {"0": 6}, "bonds_of_the_added_C": {"N": {"mean_number": 1.2, "mean_length_angstrom": 1.27}, "Hf": {"mean_number": 0.8, "mean_length_angstrom": 2.42}, "Si": {"mean_number": 0.3, "mean_length_angstrom": 1.91}, "O": {"mean_number": 0.2, "mean_length_angstrom": 1.12}}, "formation_energy_in_r2scan_ev": {"mean": -0.33, "standard_deviation": 0.69, "sites": 6}}, {"charge": "+1", "sites_by_where_its_carriers_lie": {"on or beside the defect": 6}, "sites_where_it_is_the_lowest_of_the_charges_tried_somewhere_in_the_gap": 2, "sites_by_unpaired_electrons": {"1": 6}, "sites_by_element_with_most_spin": {"C": 6}, "spin_on_the_added_C_where_the_state_has_unpaired_electrons": {"mean": 0.44, "standard_deviation": 0.06, "sites": 6}, "bonds_of_the_added_C": {"N": {"mean_number": 1.2, "mean_length_angstrom": 1.33}, "Hf": {"mean_number": 1.2, "mean_length_angstrom": 2.32}, "Si": {"mean_number": 0.3, "mean_length_angstrom": 1.89}, "O": {"mean_number": 0.2, "mean_length_angstrom": 1.18}}, "formation_energy_in_r2scan_ev": {"mean": 1.47, "standard_deviation": 0.77, "sites": 6}}, {"charge": "0", "sites_by_where_its_carriers_lie": {"on or beside the defect": 6}, "sites_where_it_is_the_lowest_of_the_charges_tried_somewhere_in_the_gap": 5, "sites_by_unpaired_electrons": {"0": 6}, "bonds_of_the_added_C": {"Hf": {"mean_number": 1.3, "mean_length_angstrom": 2.22}, "N": {"mean_number": 1.0, "mean_length_angstrom": 1.35}, "Si": {"mean_number": 0.7, "mean_length_angstrom": 1.91}, "O": {"mean_number": 0.2, "mean_length_angstrom": 1.24}}, "formation_energy_in_r2scan_ev": {"mean": 2.97, "standard_deviation": 0.62, "sites": 6}}, {"charge": "−1", "sites_by_where_its_carriers_lie": {"on or beside the defect": 6}, "sites_where_it_is_the_lowest_of_the_charges_tried_somewhere_in_the_gap": 2, "sites_by_unpaired_electrons": {"1": 6}, "sites_by_element_with_most_spin": {"C": 6}, "spin_on_the_added_C_where_the_state_has_unpaired_electrons": {"mean": 0.46, "standard_deviation": 0.08, "sites": 6}, "bonds_of_the_added_C": {"Si": {"mean_number": 1.3, "mean_length_angstrom": 1.85}, "Hf": {"mean_number": 1.3, "mean_length_angstrom": 2.33}, "N": {"mean_number": 1.0, "mean_length_angstrom": 1.37}}, "formation_energy_in_r2scan_ev": {"mean": 5.0, "standard_deviation": 0.74, "sites": 6}}, {"charge": "−2", "sites_by_where_its_carriers_lie": {"on or beside the defect": 6}, "sites_where_it_is_the_lowest_of_the_charges_tried_somewhere_in_the_gap": 6, "sites_by_unpaired_electrons": {"0": 6}, "bonds_of_the_added_C": {"Hf": {"mean_number": 1.7, "mean_length_angstrom": 2.28}, "Si": {"mean_number": 1.5, "mean_length_angstrom": 1.81}, "N": {"mean_number": 1.0, "mean_length_angstrom": 1.48}}, "formation_energy_in_r2scan_ev": {"mean": 7.03, "standard_deviation": 1.11, "sites": 6}}, {"charge": "−3", "sites_by_where_its_carriers_lie": {"on or beside the defect": 4, "some trapped elsewhere in the film": 2}, "sites_where_it_is_the_lowest_of_the_charges_tried_somewhere_in_the_gap": 2, "sites_by_unpaired_electrons": {"1": 6}, "sites_by_element_with_most_spin": {"C": 4, "Hf": 2}, "the_guests_spin_and_bonds_are_of": "the 4 of these sites with no carrier elsewhere", "spin_on_the_added_C_where_the_state_has_unpaired_electrons": {"mean": 0.66, "standard_deviation": 0.11, "sites": 4}, "bonds_of_the_added_C": {"Hf": {"mean_number": 2.5, "mean_length_angstrom": 2.24}, "Si": {"mean_number": 1.0, "mean_length_angstrom": 1.78}}, "formation_energy_in_r2scan_ev": {"mean": 10.64, "standard_deviation": 1.08, "sites": 6}}], "film": {"cells": 6, "atoms_in_a_cell": {"Hf": 20, "N": 20, "O": 50, "Si": 20}, "atoms_of_all_its_cells_by_number_of_bonds_in_r2scan": {"Hf": {"4": 2, "5": 24, "6": 61, "7": 29, "8": 3, "9": 1}, "N": {"3": 69, "4": 50, "5": 1}, "O": {"2": 114, "3": 172, "4": 14}, "Si": {"4": 116, "5": 4}}, "density_in_r2scan_rvv10_g_per_cm3": 6.23, "static_dielectric_constant_in_r2scan": 11.96, "electronic_dielectric_constant_in_r2scan": 3.82, "gap_in_hse06_ev": 4.39, "gap_in_r2scan_ev": 3.43, "cells_found_to_trap_one_hole_stably_with_nothing_added_in_hse06": "6 of 6", "level_of_that_hole_above_valence_edge_in_hse06_ev": {"mean": 0.72, "standard_deviation": 0.17, "sites": 6}, "cells_found_to_trap_one_electron_stably_with_nothing_added_in_hse06": "6 of 6", "level_of_that_electron_above_valence_edge_in_hse06_ev": {"mean": 3.81, "standard_deviation": 0.25, "sites": 6}}, "run_times": ["a batch of r²SCAN relaxations in our DFT code, 342 runs (110 to 111 atoms): 11 to 1,587 s each on 16 vCPUs (AMD EPYC, Intel Xeon).", "a batch of HSE06 relaxations in our DFT code, 60 runs (110 to 111 atoms): 49 to 787 s each on 16 vCPUs (AMD EPYC, Intel Xeon).", "a batch of HSE06 single points in our DFT code, 6 runs (111 atoms): 433 to 774 s each on 16 vCPUs (AMD EPYC)."]}